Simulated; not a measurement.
{"formula": "HfRh4Zn2Sn", "space_group": "P4/mmm", "property": "electric field gradients and quadrupole couplings", "method": {"name": "r²SCAN", "program": "dft", "known_error": "In our tests on 74 crystals, 83 quadrupole couplings of various elements lay typically 10% from the measured ones, and within 25% four times in five, though small ones can be far off."}, "notes": ["The gradients are for atoms at rest. Vzz is the tensor's principal value of largest size. A coupling is the size of eQVzz/h, for the isotope's tabulated quadrupole moment Q (Stone, IAEA, INDC(NDS)-0833, 2021). A site's number counts its element's sites in the structure's order.", "Spin–orbit coupling is left out, which can move the gradients at and beside Hf and Sn. In our tests it moved some heavy elements' by next to nothing, and Bi's in Bi₂Se₃ by over half."], "caution": "Some of these results are doubtful; see the notes after them.", "values": {"sites": {"Hf": {"Vzz_1e21_V_per_m2": 1.98, "asymmetry": 0.0, "isotope": "177Hf", "quadrupole_coupling_size_MHz": 162, "highest_NQR_line_MHz": 34.6}, "Rh": {"Vzz_1e21_V_per_m2": -3.6, "asymmetry": 0.0}, "Zn1": {"Vzz_1e21_V_per_m2": -1.67, "asymmetry": 0.0, "Vzz_axis": "along c", "isotope": "67Zn", "quadrupole_coupling_size_MHz": 4.94, "highest_NQR_line_MHz": 1.48}, "Zn2": {"Vzz_1e21_V_per_m2": 1.43, "asymmetry": 0.0, "Vzz_axis": "along c", "isotope": "67Zn", "quadrupole_coupling_size_MHz": 4.22, "highest_NQR_line_MHz": 1.27}, "Sn": {"Vzz_1e21_V_per_m2": -2.22, "asymmetry": 0.0}}}, "structure": {"cell": {"a": 4.303, "c": 6.478}, "sites": [["Hf", "1a", 0, 0, 0], ["Rh", "4i", 0, 0.5, 0.2532], ["Zn", "1b", 0, 0, 0.5], ["Zn", "1c", 0.5, 0.5, 0], ["Sn", "1d", 0.5, 0.5, 0.5]], "relaxed_in": "r²SCAN", "starting_structure": "a calculated one from the Open Quantum Materials Database"}, "ground_state": {"method": "r²SCAN", "program": "dft", "energy_above_hull_meV_per_atom": 0, "magnetic_order": "none"}, "notes_on_the_results": {"notes": ["At Hf, Rh and Sn, a coarser mesh of k-points may change the gradient by up to a quarter, or by 0.04 × 10²¹ V/m² where it is small."]}, "run_times": {"this_property": ["r²SCAN single point with electric field gradients (8 atoms, 3,388 k-points): 18 s on 16 vCPUs (AMD EPYC).", "r²SCAN single point with electric field gradients (8 atoms, 1,536 k-points): 33 s on 4 vCPUs (AMD EPYC).", "Together these used 7.0 vCPU-minutes."]}}